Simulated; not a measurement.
{"formula": "YMn6Ge6", "space_group": "P6/mmm", "property": "surface energy and work function", "of": {"face": "(1 0 -1 1)", "termination": "2 Ge, with 3 Mn at 0.35 Å beneath it as cut"}, "method": {"name": "r²SCAN on a slab", "program": "dft", "known_error": "In our r²SCAN tests on four faces of Fe and Ni, work functions were 0.25 to 1.0 eV too low, and Fe's mean surface energy matched measurement; other magnets' are untested."}, "notes": ["The slab was started in the crystal's magnetic order, and no other was tried at the face.", "The surface stress is rough: in our test on one face of a metal, it went from 0.8 to 1.9 N/m with the mesh and the thickness.", "The moments are sizes, for each element's outermost atoms, however deep those lie. Each is within a sphere whose radius is about 0.4 of its atom's shortest bond, so a change in that bond at the face changes the value by that alone.", "The slab is bare and stoichiometric. A learned potential (PET-OMat) chose its cut and starting positions, from which r²SCAN relaxed it. A reconstruction may have been missed, and no other thickness was tried.", "The remaining notes are on the crystal's structure and ground state.", "r²SCAN can give a metal moments that are too large, or that the real one lacks, and can choose the wrong order."], "values": {"surface_energy_J_per_m2": 1.35, "work_function_eV": 4.49, "tensile_surface_stress_averaged_over_directions_N_per_m": 0.4, "outer_atoms_move_out_from_slab_middle_A": {"Ge": {"least": -0.1, "greatest": 0.18}}, "moment_within_spheres_of_topmost_atoms_μB": {"Mn": 3.66}, "their_moment_within_spheres_in_the_crystal_μB": {"Mn": 2.46}}, "structure": {"cell": {"a": 5.183, "c": 8.145}, "sites": [["Y", "1a", 0, 0, 0], ["Mn", "6i", 0.5, 0, 0.2517], ["Ge", "2c", "1/3", "2/3", 0], ["Ge", "2d", "1/3", "2/3", 0.5], ["Ge", "2e", 0, 0, 0.3448]], "relaxed_in": "r²SCAN", "starting_structure": "a calculated one from the Materials Project", "slab": {"atoms": 78, "thickness_A": 11.8, "surface_cell": {"a": 5.18, "b": 18.6, "gamma": 90.0}}}, "ground_state": {"method": "r²SCAN", "program": "dft", "energy_above_hull_meV_per_atom": 36, "magnetic_order": "antiferromagnetic"}, "notes_on_the_results": {"notes": ["The cut breaks 20.7 Mn–Ge (2.52 to 2.70 Å), 8.3 Mn–Mn (2.59 Å), 8.3 Y–Mn (3.30 Å), 4.1 Y–Ge (2.99 Å) and 2.1 Ge–Ge (2.53 Å) bonds per nm², for the two new faces together.", "Another cut of this face gives 1.54 J/m²."]}, "run_times": {"this_property": ["The learned potential PET-OMat, first guess at the structure, which DFT may not use (26 atoms): 12 s on 4 vCPUs (AMD EPYC).", "The learned potential PET-OMat, screening and relaxations of candidate slabs, 3 runs (at most 96 atoms): from 53 s (1 face) to 2.8 min (5 faces) on 16 vCPUs, summing to 4.6 min.", "r²SCAN relaxation in a fixed cell, 5 runs (spin-polarised, cell with vacuum): from 41 s (26 atoms, 49 k-points, 4 steps) to 6.7 min (78 atoms, 14 k-points, 6 steps) on 16 vCPUs, summing to 19 min.", "r²SCAN single point, 9 runs (spin-polarised): from 36 s (26 atoms, 121 k-points, cell with vacuum) to 4.1 min (52 atoms, 308 k-points) on 16 vCPUs, summing to 24 min.", "Together these used 13 vCPU-hours.", "These runs were for 5 cuts of its faces together."]}}